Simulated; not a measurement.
{"series": "Sb on Al's site in different crystals, at a charge of 0, as a scatterer of heat", "what_changes": "the host, in order of its own conductivity", "about": "These values are gathered from the members' own records, and the series may have further members that aren't given here. A pair of members is compared in the methods that have both. The methods disagree on it if two put it in opposite orders, each by more than any stated margin, and it's otherwise too close to tell if one is within that margin. Signs are counted likewise. A percentage is null where the mean size is within the margin. Agreement between methods doesn't show that they're right.", "quantities": [{"quantity": "the thermal resistivity that 1e20 defects per cm³ add at 300 K, in m K/kW", "methods_and_checks": ["Each value is from VASP's force constants in that method, our T-matrix for one defect, and phono3py's Boltzmann equation, with our own sum over the three lowest branches. HSE06 and PBEsol take part of their force constants from r²SCAN, so the three aren't independent. Scattering by free carriers is left out, and for dopants that give them the measured added resistivity is typically four times r²SCAN's. For other impurities r²SCAN's is typically off by a factor of 1.6, either way. Both missed our pass mark of 1.5. Defects nearly always lower the conductivity, so the tally of signs says little here."], "members": [{"member": "Al2O3", "r²SCAN": 11.9, "HSE06": 12.2, "PBEsol": 12.4}, {"member": "AlAs", "note": "It's rough in HSE06, for a reason that its own record gives.", "r²SCAN": 33.7, "HSE06": 35.7, "PBEsol": 34.9}, {"member": "AlP", "note": "It's rough in HSE06 and PBEsol, for a reason that its own record gives.", "r²SCAN": 23.2, "HSE06": 25.6, "PBEsol": 24.5}, {"member": "AlN", "r²SCAN": 7.16, "HSE06": 7.21, "PBEsol": 7.84}], "agreement": {"all methods": {"on_each_member's_sign": {"agree": 4, "disagree": 0}, "on_each_pair's_order": {"agree": 6, "disagree": 0}}, "HSE06 against r²SCAN": {"on_each_member's_sign": {"agree": 4, "disagree": 0}, "on_each_pair's_order": {"agree": 6, "disagree": 0}, "mean_difference": 1.19, "mean_absolute_difference_as_percent_of_the_mean_size": 6.3, "mean_absolute_difference_in_changes_between_members_as_percent_of_their_mean_size": 9.6}, "PBEsol against r²SCAN": {"on_each_member's_sign": {"agree": 4, "disagree": 0}, "on_each_pair's_order": {"agree": 6, "disagree": 0}, "mean_difference": 0.92, "mean_absolute_difference_as_percent_of_the_mean_size": 4.8, "mean_absolute_difference_in_changes_between_members_as_percent_of_their_mean_size": 3.2}}}, {"quantity": "the fall in the conductivity, as a mean over directions, at 300 K with 1e20 defects per cm³, in per cent", "methods_and_checks": ["Each value is from VASP's force constants in that method, our T-matrix for one defect, and phono3py's Boltzmann equation, with our own sum over the three lowest branches. HSE06 and PBEsol take part of their force constants from r²SCAN, so the three aren't independent. Scattering by free carriers is left out, and for dopants that give them the measured added resistivity is typically four times r²SCAN's. For other impurities r²SCAN's is typically off by a factor of 1.6, either way. Both missed our pass mark of 1.5. Defects nearly always lower the conductivity, so the tally of signs says little here."], "members": [{"member": "Al2O3", "r²SCAN": 31.6, "HSE06": 31.0, "PBEsol": 30.8}, {"member": "AlAs", "note": "It's rough in HSE06, for a reason that its own record gives.", "r²SCAN": 77.1, "HSE06": 78.1, "PBEsol": 71.1}, {"member": "AlP", "note": "It's rough in HSE06 and PBEsol, for a reason that its own record gives.", "r²SCAN": 71.4, "HSE06": 73.2, "PBEsol": 67.3}, {"member": "AlN", "r²SCAN": 70.8, "HSE06": 70.7, "PBEsol": 70.7}], "agreement": {"margin": 1.0, "all methods": {"on_each_member's_sign": {"agree": 4, "disagree": 0}, "on_each_pair's_order": {"agree": 4, "disagree": 1, "too_close_to_tell": 1}}, "HSE06 against r²SCAN": {"on_each_member's_sign": {"agree": 4, "disagree": 0}, "on_each_pair's_order": {"agree": 5, "disagree": 0, "too_close_to_tell": 1}, "mean_difference": 0.525, "mean_absolute_difference_as_percent_of_the_mean_size": 1.4, "mean_absolute_difference_in_changes_between_members_as_percent_of_their_mean_size": 6.1}, "PBEsol against r²SCAN": {"on_each_member's_sign": {"agree": 4, "disagree": 0}, "on_each_pair's_order": {"agree": 4, "disagree": 0, "too_close_to_tell": 2}, "mean_difference": -2.75, "mean_absolute_difference_as_percent_of_the_mean_size": 4.4, "mean_absolute_difference_in_changes_between_members_as_percent_of_their_mean_size": 15.3}}}, {"quantity": "the guest's mean stiffness against being moved alone, as a change in per cent from that of the atom that it replaces", "methods_and_checks": ["Each value is from VASP's force constants in that method, our T-matrix for one defect, and phono3py's Boltzmann equation, with our own sum over the three lowest branches. HSE06 and PBEsol take part of their force constants from r²SCAN, so the three aren't independent. Scattering by free carriers is left out, and for dopants that give them the measured added resistivity is typically four times r²SCAN's. For other impurities r²SCAN's is typically off by a factor of 1.6, either way. Both missed our pass mark of 1.5."], "members": [{"member": "Al2O3", "r²SCAN": 0.0, "HSE06": -1.0, "PBEsol": 1.0}, {"member": "AlAs", "note": "It's rough in HSE06, for a reason that its own record gives.", "r²SCAN": -18.0, "HSE06": -15.0, "PBEsol": -16.0}, {"member": "AlP", "note": "It's rough in HSE06 and PBEsol, for a reason that its own record gives.", "r²SCAN": -20.0, "HSE06": -17.0, "PBEsol": -19.0}, {"member": "AlN", "r²SCAN": -15.0, "HSE06": -9.0, "PBEsol": -17.0}], "agreement": {"margin": 2.0, "all methods": {"on_each_member's_sign": {"agree": 3, "disagree": 0, "too_close_to_tell": 1}, "on_each_pair's_order": {"agree": 3, "disagree": 0, "too_close_to_tell": 3}}, "HSE06 against r²SCAN": {"on_each_member's_sign": {"agree": 3, "disagree": 0, "too_close_to_tell": 1}, "on_each_pair's_order": {"agree": 5, "disagree": 0, "too_close_to_tell": 1}, "mean_difference": 2.75, "mean_absolute_difference_as_percent_of_the_mean_size": 24.5, "mean_absolute_difference_in_changes_between_members_as_percent_of_their_mean_size": 33.3}, "PBEsol against r²SCAN": {"on_each_member's_sign": {"agree": 3, "disagree": 0, "too_close_to_tell": 1}, "on_each_pair's_order": {"agree": 3, "disagree": 0, "too_close_to_tell": 3}, "mean_difference": 0.5, "mean_absolute_difference_as_percent_of_the_mean_size": 11.3, "mean_absolute_difference_in_changes_between_members_as_percent_of_their_mean_size": 19.0}}}]}